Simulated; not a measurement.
{"formula": "La3BiO6", "space_group": "R-3", "property": "Seebeck coefficient against doping and temperature", "of": {"carriers": "holes"}, "method": {"name": "Boltzmann equation at a constant relaxation time, on HSE06's bands with spin–orbit coupling, as our own script fitted them to its levels and r²SCAN's", "program": "The DFT code and BoltzTraP2 26.3.1", "known_error": "In our only tests with gaps over 1 eV in r²SCAN, on three oxides and TiCoSb, whose gaps reach 2.2 eV, it fell short of all 14 measured coefficients, typically by a third."}, "notes": ["BoltzTraP2 interpolated the bands from 77 k-points that symmetry leaves distinct, and misses further points near the edges by about 1 meV.", "Each mass is that of one parabolic band with as many holes and the same conductivity or Seebeck coefficient.", "The values without an axis are for grains of all orientations side by side.", "While one sign of carrier conducts, the coefficient depends on how the relaxation time changes with energy, and not on its length. The second set of values has scattering in proportion to the density of states, which in doped crystals missed measurements by more, nearly always falling short, and sometimes had the wrong sign.", "The highest power factor is sought among the dopings of 10¹⁷ to 10²¹ per cm³ that give the coefficient the carriers' own sign, and leave the Fermi level within 0.5 eV of the gap.", "Doping only moves the Fermi level in the static crystal's bands, which is crude at 10²¹ per cm³. Phonon drag and polarons are left out, and whether the crystal can be so doped or so heated isn't calculated.", "The remaining notes are on the crystal's structure and ground state.", "With spin–orbit coupling a gap in r²SCAN is usually too narrow, so it needn't be nearer the real one than the gap without."], "values": {"net_doping_per_cm3": [1e+18, 1e+19, 1e+20, 1e+21], "seebeck_coefficient_microvolt_per_K": {"300 K": [684, 486, 288, 93], "600 K": [725, 527, 328, 121], "900 K": [739, 540, 341, 132]}, "seebeck_coefficient_with_scattering_by_density_of_states_microvolt_per_K": {"300 K": [650, 452, 259, 88], "600 K": [718, 519, 321, 124], "900 K": [739, 541, 342, 138]}, "seebeck_coefficient_by_axis_microvolt_per_K": {"a": {"300 K": [695, 496, 299, 104], "600 K": [734, 535, 336, 129], "900 K": [744, 546, 346, 137]}, "c": {"300 K": [673, 474, 276, 78], "600 K": [714, 516, 316, 111], "900 K": [731, 533, 333, 126]}}, "conductivity_over_relaxation_time_1e18_per_ohm_m_s": {"300 K": [0.0098, 0.098, 0.97, 8.3], "600 K": [0.0076, 0.076, 0.75, 6.4], "900 K": [0.006, 0.06, 0.59, 5.1]}, "conductivity_over_relaxation_time_by_axis_1e18_per_ohm_m_s": {"a": {"300 K": [0.0077, 0.077, 0.76, 7.1], "600 K": [0.0064, 0.064, 0.64, 5.7], "900 K": [0.0052, 0.052, 0.52, 4.6]}, "c": {"300 K": [0.014, 0.14, 1.4, 11], "600 K": [0.0099, 0.099, 0.97, 7.9], "900 K": [0.0074, 0.074, 0.73, 6.1]}}, "fermi_level_below_the_valence_band_top_eV": {"300 K": [-0.15, -0.09, -0.02, 0.06], "600 K": [-0.34, -0.22, -0.1, 0.04], "900 K": [-0.55, -0.37, -0.19, 0.01]}, "conductivity_mass_in_electron_masses": {"300 K": [2.9, 2.9, 2.9, 3.4], "600 K": [3.7, 3.7, 3.8, 4.4], "900 K": [4.7, 4.7, 4.8, 5.6]}, "seebeck_mass_in_electron_masses": {"300 K": [4.4, 4.4, 4.3, 3.3], "600 K": [3.0, 3.0, 2.9, 2.3], "900 K": [2.2, 2.2, 2.2, 1.7]}, "highest_power_factor_over_relaxation_time_1e10_W_per_m_K2_s": {"300 K": 11, "600 K": 12, "900 K": 11}, "doping_at_that_power_factor_per_cm3": {"300 K": 4e+20, "600 K": 4e+20, "900 K": 5e+20}, "seebeck_coefficient_at_that_power_factor_microvolt_per_K": {"300 K": 180, "600 K": 196, "900 K": 201}, "gap_of_these_bands_eV": 3.49}, "structure": {"cell": {"a": 10.253, "c": 11.95}, "sites": [["La", "18f", 0.0389, 0.2656, 0.2087], ["Bi", "3a", 0, 0, 0], ["Bi", "3b", 0, 0, 0.5], ["O", "18f", 0.028, 0.1879, 0.8713], ["O", "18f", 0.0287, 0.2192, 0.4045]], "relaxed_in": "r²SCAN", "starting_structure": "a calculated one from the Alexandria database"}, "ground_state": {"method": "r²SCAN", "program": "dft", "energy_above_hull_meV_per_atom": 56, "magnetic_order": "none"}, "notes_on_the_results": {"notes": ["The bands are r²SCAN's, corrected by a fit to HSE06's own levels at 36 k-points. Near the edges the fit misses a point that is left out of it by about 1 meV, on average.", "The bands have a gap of 3.49 eV, against a gap of 2.81 eV in r²SCAN with spin–orbit coupling. HSE06 places f bands only roughly, so these results would be unreliable if the narrow f bands of La lay near a band edge, which this calculation doesn't tell.", "Within 0.3 eV of their top, the valence bands have maxima at a point near k = (0, 0, 1) (2 valleys). Here k is in the reciprocal axes of the conventional cell. Valleys with a barrier of under 15 meV between them count as one.", "The remaining notes are on the crystal's structure and ground state.", "Without spin–orbit coupling, a wide gap in r²SCAN of an oxide of Bi is typically within about 10% of the measured edge of absorption."]}, "run_times": {"this_property": ["r²SCAN+SOC single point with band energies, 4 runs (20 atoms, 32 k-points): from 15 s (bands at 6 k-points) to 71 s (bands at 76 k-points) on 16 vCPUs (AMD EPYC), summing to 2.4 min.", "Gaussian-process model of a hybrid's correction to the bands, 3 runs: 1 to 2 s each on 4 vCPUs (Intel Xeon), summing to 4 s.", "HSE06+SOC single point with band energies, 5 runs (20 atoms, 3×3×3 k-mesh, bands at 6 k-points, light settings): 2.3 to 2.4 min each on 32 vCPUs (AMD EPYC), summing to 12 min.", "BoltzTraP2, band interpolation and Boltzmann transport (20 atoms, 8 bands, 77 irreducible k-points): 3 s on 4 vCPUs (Intel Xeon).", "BoltzTraP2, band interpolation and search for valleys (20 atoms, 8 bands, 77 irreducible k-points): 2 s on 4 vCPUs (Intel Xeon).", "Together these used 6.9 vCPU-hours."]}}